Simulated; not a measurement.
{"formula": "KBiCu2Cl6", "space_group": "R-3", "property": "relaxed structure and formation energy", "method": {"name": "r²SCAN+rVV10", "program": "dft"}, "notes": ["A learned potential took the relaxation's first steps, and DFT finished it. No distortion of lower symmetry was looked for, except any that an order of spins or orbitals brings, so the crystal may be unstable against one.", "The values with spin–orbit coupling rest on a further run, with no atom moved. All the others leave it out. In our tests on four compounds of Pb, formation energies lay 0.12 eV per atom below measured enthalpies on average without the coupling, and 0.03 below with it.", "The hull is built from a list of measured and predicted phases of these elements, in the same method. Most of those were relaxed by a learned potential and then loosely by DFT, which in a few left the potential's cell as it was.", "In our tests the cohesive energies of 22 transition metals missed by 0.4 eV per atom on average, and a compound carries its elements' errors in proportion.", "Without spin–orbit coupling, which lowers free atoms of Tl, Pb, Bi and Po, the cohesive energy is too high.", "The formation energy is relative to bcc K, rhombohedral Bi, fcc Cu and Cl₂ molecules.", "Our list of phases has no other structure of this formula, so none was compared.", "r²SCAN binds monovalent Cu in halides too weakly against divalent Cu and the metal, by 0.3 to 0.5 eV for each Cu atom in our tests against measurement. So it makes the real CuCl, CuBr and CuI unstable, and halides with less Cu too stable.", "r²SCAN+rVV10 puts Cu's and Ag's filled d levels too high, so such a compound's gap is typically 1 to 2 eV too narrow, and can close.", "With spin–orbit coupling a gap in r²SCAN+rVV10 is usually too narrow, so it needn't be nearer the real one than the gap without."], "values": {"formation_energy_eV_per_atom": -1.172, "energy_above_hull_meV_per_atom": 62, "cohesive_energy_eV_per_atom": 3.13, "band_gap_eV": 2.25, "gap_is_direct": false, "least_direct_gap_eV": 2.27, "density_g_per_cm3": 3.56, "volume_Å3_per_atom": 27.44, "magnetic_order": "none", "formation_energy_with_spin_orbit_eV_per_atom": -1.133, "band_gap_with_spin_orbit_eV": 1.47, "least_direct_gap_with_spin_orbit_eV": 1.47, "dimensions_of_bonding": 3, "is_polar": false, "nearest_neighbours_Å": {"Cu–Cl": 2.21, "Bi–Cl": 2.73, "K–Cl": 3.05}, "neighbours": {"K": "6 Cl at 3.05 Å [KCl₆ octahedron]", "Bi": "6 Cl at 2.73 Å [BiCl₆ octahedron]", "Cu": "3 Cl at 2.21 Å [CuCl₃ trigonal plane]", "Cl": "1 Cu at 2.21 Å, 1 Bi at 2.73 Å and 1 K at 3.05 Å"}, "lowest_mixture_of_other_formulas": [{"formula": "K2BiCl5", "space_group": "Pnma", "share_of_atoms": 0.4, "formation_energy_eV_per_atom": -1.835, "structure_is_from": "Alexandria"}, {"formula": "Cu3Cl4", "space_group": "I-42m", "share_of_atoms": 0.35, "formation_energy_eV_per_atom": -0.725, "structure_is_from": "OQMD"}, {"formula": "BiCl3", "space_group": "Cmc2_1", "share_of_atoms": 0.2, "formation_energy_eV_per_atom": -1.23, "structure_is_from": "our own calculations"}, {"formula": "Cu", "share_of_atoms": 0.05}], "energy_above_that_mixture_meV_per_atom": 62}, "structure": {"cell": {"a": 6.959, "c": 19.63}, "sites": [["K", "3a", 0, 0, 0], ["Bi", "3b", 0, 0, 0.5], ["Cu", "6c", 0, 0, 0.24], ["Cl", "18f", 0.0038, 0.3621, 0.9118]], "relaxed_in": "r²SCAN+rVV10", "before_relaxation": {"source": "a calculated one from the Alexandria database", "space_group": "R-3", "cell": {"a": 6.983, "c": 21.343}, "sites": [["K", "3a", 0, 0, 0], ["Bi", "3b", 0, 0, 0.5], ["Cu", "6c", 0, 0, 0.2379], ["Cl", "18f", 0.0013, 0.3613, 0.9085]]}}, "notes_on_the_results": {"notes": ["Through its 6 Cl, Bi shares corners with 6 Cu. Through its 3 Cl, Cu shares corners with 3 Bi. That count leaves out K.", "No moments survive from a start with parallel spins.", "The band gap is indirect, from a point near k = (0.33, 0.33, 0) to the zone-boundary point k = (0, 0, 1.5). The least direct gap lies at the zone-boundary point k = (0, 0, 1.5). Here k is in the reciprocal axes of the conventional cell."], "on_the_method": {"known_error": "On compounds with a large volume per atom in our tests, it missed measured formation enthalpies by 0.06 eV per atom and volumes by 1.7% on average. Its competing phases and elements may have used any of our builds. Put on one zero, their energies agreed within 0.13 meV per atom in nine of ten, but about one magnetic run in fifty ended in another state."}}, "run_times": {"relaxation_and_ground_state": ["The learned potential PET-MAD, first guess at the structure, which DFT may not use (10 atoms): 8 s on 4 vCPUs (AMD EPYC).", "r²SCAN+rVV10 single point, 3 runs (10 atoms): from 9 s (25 k-points) to 26 s (50 k-points, spin-polarised) on 4 vCPUs (Intel Xeon), summing to 58 s.", "r²SCAN+rVV10 relaxation, 2 runs (10 atoms, 50 k-points): 10 s (6 steps) and 10 s (2 steps) on 16 vCPUs (Intel Xeon).", "r²SCAN+rVV10 single point with band energies, 2 runs (10 atoms, 50 k-points): 16 s (bands at 18 k-points) and 24 s (bands at 41 k-points) on 4 vCPUs (Intel Xeon).", "r²SCAN+rVV10+SOC single point with band energies, 2 runs (10 atoms, 25 k-points): 10 s (bands at 11 k-points) and 17 s (with a search for the band edges over many further k-points) on 16 vCPUs (Intel Xeon).", "Together these used 20 vCPU-minutes."]}}